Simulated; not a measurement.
{"formula": "Zn4O(AsO4)2", "space_group": "P2_1/c", "property": "point defect", "of": {"defect": "O vacancy", "site": ["O", "4e", 0.4947, 0.1742, 0.0087]}, "method": {"name": "DD-RSH-CAM supercell at one k-point, with the atoms held where r²SCAN left them after a search in PBEsol, and corrected for its size", "program": "VASP 6.6.1, with our DFT code for the band gap and the permittivities, and pydefect 0.10.1 for the correction", "known_error": "Seven anion vacancies' levels were 0.2 eV from measured ones on average."}, "notes": ["Only the nearest neighbours are listed, so longer bonds may be left out.", "In our tests on nine oxides of Zn, Cd or main-group metals, DD-RSH-CAM's gap was always wider than the measured one, by 0.7 eV on average. So this gap may be too wide, and levels may lie nearer one edge or both than is given.", "The remaining notes are on the crystal's structure and ground state.", "The gap of an oxide of Zn, Cd, In or tetravalent Sn in r²SCAN is often half the real one."], "caution": "Some of these results are doubtful; see the notes after them.", "structure": {"cell": {"a": 9.798, "b": 8.184, "c": 10.41, "beta": 120.9}, "sites": [["Zn", "4e", 0.0162, 0.1927, 0.0059], ["Zn", "4e", 0.295, 0.7428, 0.9578], ["Zn", "4e", 0.3457, 0.1816, 0.5226], ["Zn", "4e", 0.3986, 0.0207, 0.8453], ["As", "4e", 0.0013, 0.5166, 0.2146], ["As", "4e", 0.3431, 0.5048, 0.7348], ["O", "4e", 0.022, 0.0001, 0.1363], ["O", "4e", 0.055, 0.6572, 0.8867], ["O", "4e", 0.1053, 0.1709, 0.4043], ["O", "4e", 0.1931, 0.5725, 0.2838], ["O", "4e", 0.2604, 0.6631, 0.6154], ["O", "4e", 0.278, 0.1799, 0.1547], ["O", "4e", 0.3246, 0.5244, 0.8869], ["O", "4e", 0.4545, 0.0147, 0.6927], ["O", "4e", 0.4947, 0.1742, 0.0087]], "relaxed_in": "r²SCAN", "starting_structure": "a measured one from the Crystallography Open Database"}, "values": {"host_band_gap_eV": 5.72, "stable_charges": [2, 0], "further_charges_may_be_stable": true, "transition_levels": [{"charges": "+2/0", "above_valence_band_eV": 4.31, "below_conduction_band_eV": 1.41}]}, "ground_state": {"method": "r²SCAN", "program": "our DFT code", "energy_above_hull_meV_per_atom": 0, "magnetic_order": "none"}, "notes_on_the_results": {"notes": ["Charges from +2 to 0 were calculated, in a supercell of 120 atoms whose images lie 10.4 Å apart. There, at one mean-value k-point, away from Γ, VASP relaxed nine defect structures with PBEsol, and then, with r²SCAN, the best at each charge that the defect held. A relaxation stops, often at its first step in the second functional, once it is predicted to gain under 4 meV more in the first or 8 meV in the second, and that gain is counted. One that runs out of steps may have up to 50 meV left. The size correction (after Kumagai and Oba) uses a static permittivity of 8.8 to 14.5 by axis. Of three sites it is on the one that is lowest at a charge of +2, by 0.86 and 0.99 eV in PBEsol. Its other charges were started only there, and on another site its levels may differ. Of the nine sites that O has, only three were calculated.", "VASP then ran DD-RSH-CAM on three of the defect's structures and on the perfect cell, with the atoms held. Those are the states that were stable in r²SCAN or might become so, and the hybrid hasn't tested any other charge. The valence-band top is the perfect cell's highest level, moved by r²SCAN's step from its k-point to the true top, and the gap of 5.7 eV is DD-RSH-CAM's by our DFT code. DD-RSH-CAM's share of exact exchange falls from 100% at short range to 28% at long range, which is the inverse of the crystal's electronic permittivity, and is half way between at 0.3 Å.", "As the Fermi level rises through the gap, the defect's charge goes from +2 to 0. (+2/0) lies 4.31 eV above the valence-band top and 1.41 eV below the conduction-band bottom. It takes more than one electron at once (negative U), and there the charge +1 lies 0.44 eV higher. No negative state was found to be stable in the gap.", "Counting from the valence-band top, the study from r²SCAN's energies, in HSE06's gap of 3.8 eV, has (+2/0) at 2.66 eV. That puts (+2/0) 1.14 eV below HSE06's conduction-band bottom.", "At a charge of +2, one Zn atom nearby moves 1.3 Å away from the site, and then has 4 O at 1.88 to 2.05 Å, while one other Zn atom moves 0.8 Å away from the site. At a charge of 0, its 4 nearest Zn (at first 1.93 to 2.08 Å away) move by up to 0.8 Å outwards and 0.5 Å inwards.", "No run was made at a negative charge, since the search stops where PBEsol shows no level of the defect's own for more electrons, so such a state isn't ruled out.", "Another form of this crystal is 1 meV per atom lower, so this one may be unstable to a distortion that this supercell can't hold."]}, "run_times": {"this_property": ["Our DFT code, r²SCAN DFPT permittivity and Born charges with their ground state (60 atoms, 24 k-points, further k-points of its own for the field's response): 3.0 min on 16 vCPUs (AMD EPYC).", "Our DFT code, RPA@r²SCAN dielectric matrix at one q-point with its ground state (60 atoms, 1 k-point, 2,988 empty bands, 100 eV screening cutoff): 3.4 min on 16 vCPUs (AMD EPYC).", "Our DFT code, DD-RSH-CAM single point (60 atoms, 20 k-points): 15 min on 32 vCPUs (AMD EPYC).", "Our DFT code, DD-RSH-CAM's screened stand-in single point with band energies (60 atoms, 20 k-points, bands at 1 k-point): 58 min on 32 vCPUs (AMD EPYC).", "Our DFT code, r²SCAN single point (60 atoms, 16 k-points): 12 s on 16 vCPUs (AMD EPYC).", "Our DFT code, HSE06 single point with band energies (60 atoms, 20 k-points, bands at 1 k-point): 49 min on 32 vCPUs (AMD EPYC).", "Our DFT code, r²SCAN single point with band energies (60 atoms, 36 k-points, bands at 4 k-points): 19 s on 16 vCPUs (AMD EPYC).", "Our DFT code, r²SCAN DFPT Γ-point phonons, permittivity and Born charges with their ground state (60 atoms, 24 k-points, further k-points of its own for the field's response): 12 min on 16 vCPUs (AMD EPYC).", "pydefect, finite-size charge corrections, 10 runs: 2 to 3 s each on 4 vCPUs, summing to 25 s.", "Its runs, timed or not, include those on the perfect crystal, and the semilocal search for the defect's structures."]}}